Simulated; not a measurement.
{"film": "amorphous InGaZnO₄ (cooled at 270 K/ps)", "defect": "an oxygen vacancy", "method": "Plane-wave PAW DFT in VASP 6.6.1, with the potentials In_d, Ga_d_GW, Zn, O and H, at 450 eV, in a periodic amorphous cell of about 72 metal atoms, made self-consistent at the one k-point (¼, ¼, ¼). Each run begins with a rough one in PBEsol, which in a charged cell gives a BRMIX warning, as it starts from neutral atoms. Every run is a single point at a structure that r²SCAN relaxed in our DFT code, in a cell that a learned potential had quenched. A defect's structure is a minimum from a search about one site. It needn't be the lowest there, nor its charge the stable one. The cell has one defect for about 100 O, and a uniform background cancels any charge. Its O are matched to the perfect film's by the least movement, which also names any vacant site, and a distance from the defect is from the nearest of that site and its H. r²SCAN and LAK are meta-GGAs, and HSE06 is a screened hybrid. A hyperfine coupling, as ESR or ENDOR sees it, is between the cell's one unpaired electron and a nucleus, with the atoms at rest, scalar relativity and no spin–orbit coupling. It has an isotropic (Fermi contact) part and a dipolar one, and its principal values include both. The core's polarisation is included for O, and left out for the metals. The nuclear g-factors are 5.586 for ¹H, −0.758 for ¹⁷O, 1.231 for ¹¹⁵In, 1.344 for ⁶⁹Ga and 0.350 for ⁶⁷Zn, from PySCF's table. An atom's spin is that within its own sphere, so the atoms' spins add up to less than one, and H's small sphere holds only about 37% of a neutral H atom's. The spread is the share of the atoms over which the spin lies, by the participation ratio of their spins' sizes. The pattern's standard deviation is that in field of all the ESR lines together, resolved splittings included, from the couplings of all the cell's In, Ga and H, taken as those isotopes, over all directions, at a g of 2 and in a much greater field. It isn't one line's width, and where one nucleus gives most of it, ESR may see separate lines. In, Ga and Zn count as bonded to O within 2.65, 2.35 and 2.5 Å, and to H within 2.45, 2.2 and 2.25, and H to O within 1.3. Sites with no such form, which can be most of them, give no value. Two sites that lead to one form count once, and a quantity is over those that have it in all its methods.", "film's_making": "The film is modelled by 8 cubic, periodic and stoichiometric cells of 168 atoms, with no surface and no hydrogen of their own. A learned potential cooled each from a melt, at 270 K/ps from 1,900 to 700 K, at no pressure. r²SCAN relaxed the cells to zero pressure, though a cube keeps a shear stress of about 1 GPa, and aged them: it put a vacancy (neutral, and +2) or a proton at each O, or a hydride beside each metal atom, relaxed, undid that and relaxed again, and kept any form that was over 0.04 eV lower with no O–O or metal–metal bond. A wider search can still find lower ones. A sputtered or ALD film isn't made so, and its structure may differ.", "known_errors": "Such a form is almost never the stable one, and many sites have none. Of about 2,100, 99% lay over the mean of the two neighbouring charges in HSE06, and a neutral H atom by 1.7 to 3.2 eV. In eight small radicals in r²SCAN, each element's largest principal values were on average within 3% of those of PySCF with all electrons. In another, whose spin lies in a p orbital of O, r²SCAN's isotropic part there was 50% too large, and HSE06's 4%. At a Zn with spin in its d shell, the core's term that is left out can exceed the isotropic coupling. In six defects' cells in r²SCAN, four k-points moved the largest isotropic coupling by at most 3%, though in three the gap closed, so a larger cell, which wasn't tried, might not hold the electron so. LAK's and HSE06's values are at r²SCAN's structure, and would differ at their own. No second code has repeated a film.", "lab_check": "Against the largest principal values at ten nuclei, of interstitial Zn in ZnSe, H in CaF₂, muonium in MgO and the radicals ZnH, GaO and InO, HSE06's median miss was 5%, with eight within 30%, which passes our bars of 15% and three quarters. r²SCAN's was 5%, and LAK's 6%. But the only Ga and In among them, in GaO and InO, were 46 and 68% too small in HSE06, 30 and 44% in r²SCAN, and 10 and 12% in LAK. We found no measured coupling of a vacancy, or in a film.", "summary_of": "Hyperfine couplings", "density_g/cm³": 5.75, "cells": 8, "the standard deviation of the whole ESR pattern at charge +1, in mT": {"values": 26, "how_many_of_those_are_of_a_form_that": {"is shallow in r²SCAN, and may ionise in a larger cell": 9, "lies over another that a wider search found at its site": 4, "relaxes to another structure in HSE06, and ionises": 1, "relaxes to another structure in HSE06": 2}, "mean": {"r²SCAN": 191.0, "LAK": 190.3, "HSE06": 205.0}, "standard_deviation": {"r²SCAN": 148.7, "LAK": 153.0, "HSE06": 163.2}, "least": {"r²SCAN": 11.6, "LAK": 7.8, "HSE06": 9.4}, "most": {"r²SCAN": 524.8, "LAK": 539.7, "HSE06": 576.0}}, "¹¹⁵In's isotropic coupling at the metal with the most spin at charge +1, in MHz": {"values": 13, "how_many_of_those_are_of_a_form_that": {"is shallow in r²SCAN, and may ionise in a larger cell": 7, "lies over another that a wider search found at its site": 3, "relaxes to another structure in HSE06": 1}, "mean": {"r²SCAN": 2930, "LAK": 2942, "HSE06": 3189}, "standard_deviation": {"r²SCAN": 1240, "LAK": 1325, "HSE06": 1340}, "least": {"r²SCAN": 1457, "LAK": 1373, "HSE06": 1656}, "most": {"r²SCAN": 5102, "LAK": 5251, "HSE06": 5603}, "mean_by_the_atom's_neighbours,_or_for_a_hydroxyl's_H_by_its_O's": {"4 O (9 values)": {"r²SCAN": 2961, "LAK": 2958, "HSE06": 3213}, "5 O (3 values)": {"r²SCAN": 3116, "LAK": 3173, "HSE06": 3417}}}, "⁶⁹Ga's isotropic coupling at the metal with the most spin at charge +1, in MHz": {"values": 12, "how_many_of_those_are_of_a_form_that": {"relaxes to another structure in HSE06, and ionises": 1, "lies over another that a wider search found at its site": 1, "relaxes to another structure in HSE06": 1, "is shallow in r²SCAN, and may ionise in a larger cell": 2}, "mean": {"r²SCAN": 1565, "LAK": 1614, "HSE06": 1591}, "standard_deviation": {"r²SCAN": 616, "LAK": 669, "HSE06": 643}, "least": {"r²SCAN": 909, "LAK": 913, "HSE06": 872}, "most": {"r²SCAN": 2917, "LAK": 3119, "HSE06": 3028}}}